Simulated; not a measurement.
{"formula": "Ca4BiNTe", "space_group": "Cmcm", "property": "Seebeck coefficient against doping and temperature", "of": {"carriers": "holes"}, "method": {"name": "Boltzmann equation at a constant relaxation time, on r²SCAN's bands with spin–orbit coupling and without rVV10", "program": "The DFT code and BoltzTraP2 26.3.1", "known_error": "In our tests on 18 doped crystals with gaps under 1 eV in r²SCAN, it missed 76 measured coefficients by 24 μV/K in the median, and nine in ten by under 100."}, "notes": ["BoltzTraP2 interpolated the bands from 125 k-points that symmetry leaves distinct, and misses further points near the edges by about 1 meV.", "Each mass is that of one parabolic band with as many holes and the same conductivity or Seebeck coefficient. Those are of the holes alone, and count the undoped crystal's own among them.", "The values without an axis are for grains of all orientations side by side.", "While one sign of carrier conducts, the coefficient depends on how the relaxation time changes with energy, and not on its length. The second set of values has scattering in proportion to the density of states, which in doped crystals missed measurements by more, nearly always falling short, and sometimes had the wrong sign.", "Doping only moves the Fermi level in the static crystal's bands, which is crude at 10²¹ per cm³. Phonon drag and polarons are left out, and whether the crystal can be so doped or so heated isn't calculated.", "The remaining notes are on the crystal's structure and ground state.", "Without spin–orbit coupling, the gap in r²SCAN+rVV10 of a compound of Pb, Bi or Po can be far wider than the real one, as it is in PbTe and Bi₂Te₃.", "With spin–orbit coupling a gap in r²SCAN+rVV10 is usually too narrow, so it needn't be nearer the real one than the gap without."], "caution": "Some of these results are doubtful; see the notes after them.", "structure": {"cell": {"a": 6.768, "b": 15.988, "c": 6.774}, "sites": [["Ca", "4c", 0, 0.0943, 0.25], ["Ca", "4c", 0, 0.4029, 0.25], ["Ca", "8d", 0.25, 0.25, 0], ["Bi", "4c", 0, 0.8936, 0.25], ["N", "4c", 0, 0.2515, 0.25], ["Te", "4c", 0, 0.6067, 0.25]], "relaxed_in": "r²SCAN+rVV10", "starting_structure": "a calculated one from the Alexandria database"}, "values": {"net_doping_per_cm3": [1e+18, 1e+19, 1e+20, 1e+21], "seebeck_coefficient_microvolt_per_K": {"300 K": [324, 153, 67, null], "600 K": [446, 262, 122, null], "900 K": [258, 329, 168, null]}, "seebeck_coefficient_with_scattering_by_density_of_states_microvolt_per_K": {"300 K": [254, 87, 23, null], "600 K": [354, 170, 49, null], "900 K": [212, 228, 80, null]}, "seebeck_coefficient_by_axis_microvolt_per_K": {"a": {"300 K": [339, 170, 76, null], "600 K": [469, 287, 134, null], "900 K": [168, 345, 179, null]}, "b": {"300 K": [321, 147, 59, null], "600 K": [436, 249, 112, null], "900 K": [399, 318, 157, null]}, "c": {"300 K": [321, 150, 67, null], "600 K": [442, 260, 123, null], "900 K": [214, 327, 170, null]}}, "conductivity_over_relaxation_time_1e18_per_ohm_m_s": {"300 K": [0.097, 0.88, 6.6, null], "600 K": [0.079, 0.75, 6.3, null], "900 K": [0.12, 0.66, 5.8, null]}, "conductivity_over_relaxation_time_by_axis_1e18_per_ohm_m_s": {"a": {"300 K": [0.059, 0.57, 5.8, null], "600 K": [0.057, 0.56, 5.6, null], "900 K": [0.11, 0.55, 5.2, null]}, "b": {"300 K": [0.12, 1.1, 7.0, null], "600 K": [0.094, 0.88, 6.6, null], "900 K": [0.11, 0.73, 6.0, null]}, "c": {"300 K": [0.11, 0.96, 7.0, null], "600 K": [0.086, 0.82, 6.7, null], "900 K": [0.13, 0.71, 6.2, null]}}, "undoped_seebeck_coefficient_microvolt_per_K": {"300 K": 58, "600 K": -5, "900 K": -16}, "undoped_seebeck_coefficient_with_scattering_by_density_of_states_microvolt_per_K": {"300 K": 334, "600 K": 79, "900 K": 0}, "undoped_seebeck_coefficient_by_axis_microvolt_per_K": {"a": {"300 K": -400, "600 K": -208, "900 K": -139}, "b": {"300 K": 757, "600 K": 390, "900 K": 270}, "c": {"300 K": -57, "600 K": -82, "900 K": -75}}, "undoped_conductivity_over_relaxation_time_1e18_per_ohm_m_s": {"300 K": 8.2e-06, "600 K": 0.0075, "900 K": 0.096}, "undoped_conductivity_over_relaxation_time_by_axis_1e18_per_ohm_m_s": {"a": {"300 K": 7.7e-06, "600 K": 0.0076, "900 K": 0.1}, "b": {"300 K": 6.7e-06, "600 K": 0.0057, "900 K": 0.069}, "c": {"300 K": 1e-05, "600 K": 0.0091, "900 K": 0.12}}, "undoped_carriers_of_each_sign_per_cm3": {"300 K": 44000000000000.0, "600 K": 4.7e+16, "900 K": 6.9e+17}, "fermi_level_below_the_valence_band_top_eV": {"300 K": [-0.03, 0.05, 0.2, null], "600 K": [-0.13, 0.0, 0.18, null], "900 K": [-0.24, -0.08, 0.14, null]}, "conductivity_mass_in_electron_masses": {"300 K": [0.29, 0.32, 0.43, null], "600 K": [0.36, 0.37, 0.45, null], "900 K": [0.42, 0.43, 0.49, null]}, "seebeck_mass_in_electron_masses": {"300 K": [0.27, 0.29, 0.49, null], "600 K": [0.35, 0.38, 0.5, null], "900 K": [0.44, 0.45, 0.52, null]}, "highest_power_factor_over_relaxation_time_1e10_W_per_m_K2_s": {"300 K": 3.0, "600 K": 9.6, "900 K": 17}, "doping_at_that_power_factor_per_cm3": {"300 K": 1e+20, "600 K": 1e+20, "900 K": 2e+20}, "seebeck_coefficient_at_that_power_factor_microvolt_per_K": {"300 K": 67, "600 K": 106, "900 K": 130}, "with_a_coefficient_of_at_least_100_microvolt_per_K": {"highest_power_factor_over_relaxation_time_1e10_W_per_m_K2_s": {"300 K": 2.4}, "doping_at_that_power_factor_per_cm3": {"300 K": 3e+19}, "seebeck_coefficient_at_that_power_factor_microvolt_per_K": {"300 K": 100}}, "gap_of_these_bands_eV": 0.6}, "ground_state": {"method": "r²SCAN+rVV10", "program": "dft", "energy_above_hull_meV_per_atom": 28, "magnetic_order": "none"}, "notes_on_the_results": {"notes": ["The undoped crystal's own electrons and holes change the coefficient by 10 μV/K or more up to 10¹⁸ per cm³ at 900 K, and the second set's often at heavier doping and lower temperature too. Those values hang on the gap, and on giving electrons and holes the same relaxation time. r²SCAN usually makes a gap too narrow. HSE06 gives these bands a gap of 0.87 eV.", "The bands have a gap of 0.60 eV, against a gap of 0.98 eV without spin–orbit coupling.", "Within 0.3 eV of their top, the valence bands have maxima at Γ (one valley) and at Γ (one valley, 0.13 eV lower).", "The undoped values hang on the gap, and the coefficient above all on the assumption that electrons and holes have the same relaxation time. At 600 K the two sets disagree even in its sign, so the bands alone don't settle it. At 300 and 600 K they hold only for a perfect crystal, since a real one's defects can outnumber so few carriers. At 300 K the coefficient can be tens of μV/K off, since the sums count no state over 18 kT from the Fermi level.", "A null Seebeck coefficient at one doping is where the Fermi level would lie over 0.5 eV beyond the gap, which wasn't calculated.", "The highest power factor is sought among the dopings of 10¹⁷ to 10²¹ per cm³ that give the coefficient the carriers' own sign, and leave the Fermi level within 0.5 eV of the gap. At 300 K its coefficient is under 100 μV/K in size, so the carriers' own conduction of heat would leave a poor thermoelectric."]}, "run_times": {"this_property": ["r²SCAN single point, 2 runs (14 atoms): 10 s (36 k-points) and 19 s (120 k-points) on 4 vCPUs (AMD EPYC).", "r²SCAN single point with band energies (14 atoms, 72 k-points, bands at 82 k-points): 17 s on 16 vCPUs (AMD EPYC).", "r²SCAN single point with band energies, 2 runs (14 atoms, 72 k-points): 21 s (bands at 7 k-points) and 26 s (bands at 16 k-points) on 4 vCPUs (AMD EPYC).", "r²SCAN+SOC single point with band energies, 3 runs (14 atoms, 75 k-points): from 18 s (bands at 27 k-points) to 52 s (bands at 68 k-points) on 16 vCPUs, summing to 1.7 min.", "BoltzTraP2, band interpolation and Boltzmann transport (14 atoms, 10 bands, 125 irreducible k-points): 3 s on 4 vCPUs (Intel Xeon).", "BoltzTraP2, band interpolation and search for valleys (14 atoms, 10 bands, 125 irreducible k-points): 2 s on 4 vCPUs (Intel Xeon).", "Together these used 37 vCPU-minutes."]}}